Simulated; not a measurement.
{"formula": "ZrPtCuZn", "space_group": "F-43m", "property": "optical response and colour of a metal", "method": {"name": "r²SCAN", "program": "dft", "known_error": "In our tests on 21 metals, its reflectance near 633 nm missed the measured one by 4 percentage points in the median, but by 19 to 28 in copper, TiN and AuAl₂, and in an earlier test by 38 in VN."}, "notes": ["The spectrum is that of independent particles, without local fields or spin–orbit coupling. The free electrons' damping isn't calculated, but taken as 0.1 eV. The transitions between bands are smeared by 0.1 eV, and their lifetimes, which would smooth peaks and dips, are left out.", "A reflectance is a flat surface's at normal incidence, and the colour is that of its mirror reflection in daylight. They and ε are means over polarisations. The film is free-standing and has that mean ε, and the sunlight is AM1.5G. The sphere is far smaller than the wavelength, and a value for a range is a mean over photon energy. The dip is the lowest clear local minimum from 390 to 750 nm, and its place is only rough.", "r²SCAN puts the filled d bands of Cu too high, so any transitions from them begin too low, in a true metal by some tenths of an eV.", "The lowest plasmon is taken as the first energy at which ε₁ rises through zero with an ε₂ under 2, or under 5 if that zero is sharp. The strongest peak of energy loss can lie far higher. Over 8 eV ε₁ often grazes zero, so the plasmon can be many eV wide, and another zero could have counted. Its energy hasn't been tested against measurement."], "structure": {"cell": {"a": 6.315}, "sites": [["Zr", "4a", 0, 0, 0], ["Pt", "4c", 0.25, 0.25, 0.25], ["Cu", "4d", 0.75, 0.75, 0.75], ["Zn", "4b", 0.5, 0.5, 0.5]], "relaxed_in": "r²SCAN", "starting_structure": "a calculated one from the Open Quantum Materials Database"}, "values": {"unscreened_plasma_energy_of_free_electrons_eV": 4.64, "lowest_plasmon_eV": 13.93, "interband_onset_eV": null, "reflectance_percent": {"450 nm": 41, "550 nm": 36, "633 nm": 40, "650 nm": 45}, "permittivity_at_633_nm": {"ε1": -0.29, "ε2": 8.3}, "dip_in_reflectance": {"wavelength_nm": 590, "reflectance_percent": 32}, "interband_ε2": {"0.5 eV": 52, "0.75 eV": 35, "1 eV": 25, "1.25 eV": 27, "1.5 eV": 19, "2 eV": 7.6, "3 eV": 13, "5 eV": 14}, "plasmonic_quality_−ε1/ε2_at_633_nm": 0.03, "colour_CIELAB": {"L*": 68, "a*": -3, "b*": -6, "C*": 7}, "sunlight_absorbed_by_an_opaque_piece_percent": 45, "daylight_through_a_10_nm_film_percent": 39, "absorption_of_a_small_sphere_in_water_um2_per_um3": {"400 to 700 nm": 15, "700 to 1350 nm": 7.0}, "mean_interband_ε2_from_800_to_2500_nm": 30}, "ground_state": {"method": "r²SCAN", "program": "dft", "energy_above_hull_meV_per_atom": 96, "magnetic_order": "none"}, "notes_on_the_results": {"notes": ["The mean ε₁ first rises through zero at 1.97 eV, but with an ε₂ of 8.2 that is too damped to count as a plasmon. The lowest zero that is sharp, or has little loss, is the plasmon at 13.93 eV.", "Up to 8 eV, the mean ε₂ of the transitions between bands has local peaks of 17 at 2.5 eV, 17 at 3.3 eV, 14 at 5.0 eV and 11 at 6.4 eV. It is already over 1 at 0.3 eV, the lowest energy that is looked at, so no onset is given. A clear window, in which it stays under 1 just above the plasmon, is looked for only where the plasmon lies under 5 eV.", "Between 0.5 and 5 eV, a small sphere of it in water absorbs with its most prominent peak at 1.95 eV, where its cross-section for each volume is 22 μm² per μm³ and ε is −0.55 + 8.5i. By 5 eV that cross-section has risen further, to 35. The sphere's plasmon needs ε₁ near −3.5 and a small ε₂."]}, "run_times": {"this_property": ["r²SCAN single point with independent-particle optics (4 atoms, 1,024 k-points, 62 bands, k·p interpolation between the k-points): 29 s on 4 vCPUs (AMD EPYC)."]}}